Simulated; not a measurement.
{"formula": "Fe2RuIr6", "space_group": "P-1", "property": "Mössbauer parameters", "of": {"nucleus": "99Ru"}, "method": {"name": "r²SCAN", "program": "our DFT code", "known_error": "In our tests its isomer shifts missed 11 measured ones by 0.06 mm/s on average, of a range of 1.9."}, "notes": ["The parameters are for atoms at rest. Velocities are for the γ ray of 89.4 keV. The coupling is eQVzz, for the excited level's tabulated quadrupole moment Q of +231 mb (Stone, IAEA, INDC(NDS)-0833, 2021).", "The hyperfine field rests on the calculated magnetic order, leaves out its orbital and dipolar parts, which can be as large, and isn't given as a value. In our tests on two oxides, with parallel spins, it was 0.9 and 2.9 times the measured one.", "The isomer shift is against Ru metal, from the density at the nucleus by a straight line that is fitted to the measured shifts of 11 sites. Four of those are complex ions, which we calculated in salts of our own choice. We haven't compared this nucleus's calculated couplings with measured ones.", "Spin–orbit coupling is left out, which can move the gradients at and beside Ir. In our tests it moved some heavy elements' by next to nothing, and Bi's in Bi₂Se₃ by over half.", "The gradients are those of the magnetic state, whose order, uneven filling of the orbitals or slight distortion can give a site a gradient or an asymmetry that the structure's symmetry forbids.", "Where the asymmetry is near 1, the signs and Vzz's axis say little.", "The remaining notes are on the crystal's structure and ground state.", "r²SCAN puts the magnetic metals Cr, Fe and Co too low in energy beside many of their compounds, so one that has been made can seem unstable, most of all where that element is among its competing phases.", "r²SCAN can give a metal moments that are too large, or that the real one lacks, and can choose the wrong order."], "structure": {"cell": {"a": 4.68, "b": 4.663, "c": 6.726, "alpha": 76.4, "beta": 83.27, "gamma": 59.99}, "sites": [["Fe", "2i", 0.3317, 0.5587, 0.3329], ["Ru", "1a", 0, 0, 0], ["Ir", "2i", 0.0019, 0.7768, 0.6644], ["Ir", "2i", 0.3343, 0.3357, 0.9942], ["Ir", "2i", 0.3372, 0.1118, 0.6656]], "relaxed_in": "r²SCAN", "starting_structure": "a calculated one from the Alexandria database"}, "values": {"sites": {"Ru": {"isomer_shift_mm_per_s": -0.18, "quadrupole_coupling_mm_per_s": 0.29, "Vzz_1e21_V_per_m2": 3.8, "asymmetry": 0.82, "Vzz_axis": "towards a neighbouring Ir", "contact_hyperfine_field_T": null}}}, "ground_state": {"method": "r²SCAN", "program": "our DFT code", "energy_above_hull_meV_per_atom": 74, "magnetic_order": "antiferromagnetic"}, "repeats": [{"of": "a Mössbauer calculation", "report": ["Where the record gives no value, any figure that this repeat has for it isn't a value either.", "The quadrupole splitting couldn't be repeated, since that run stopped without a result.", "By ABINIT in r²SCAN, with every atom held where it was in our DFT code's calculation, the isomer shift of ⁹⁹Ru is −0.18 mm/s at Ru. ABINIT freezes the core electrons, so it has a straight-line calibration of its own, which misses 11 measured sites by 0.06 mm/s on average.", "ABINIT's shift is for our DFT code's structure, and comes from a line of its own, fitted to nearly the same measured crystals."]}], "notes_on_the_results": {"notes": ["At Ru the calculation gives a contact hyperfine field of zero.", "By Löwdin's projections, Ru's d orbitals hold 7.28 electrons, and dxy + dx²−y² − (dxz + dyz)/2 − dz² is +0.13, with z along the axis of Vzz. These counts move charge from anions to cations, so they compare only between sites with like neighbours, and to about 0.03 electron. A positive imbalance makes Vzz more positive, but uneven p orbitals, which aren't counted, often outweigh it."]}, "run_times": {"this_property": ["Our DFT code, r²SCAN single point with electric field gradients, 2 runs (18 atoms, spin-polarised): 88 s (396 k-points) and 2.8 min (784 k-points) on 16 vCPUs (AMD EPYC).", "Our DFT code, r²SCAN single point (18 atoms, 396 k-points, spin-polarised): 2.3 min on 16 vCPUs (AMD EPYC).", "Together these used 1.7 vCPU-hours."]}}